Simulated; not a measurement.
{"formula": "AgGaP2Se6", "space_group": "P-31c", "property": "point defect", "of": {"defect": "interstitial H"}, "method": {"name": "r²SCAN+rVV10 supercell at one k-point, searched from several starting structures in PBEsol, corrected for its size, and set against HSE06's band edges", "program": "VASP 6.6.1, with our DFT code for the band edges and the permittivity, and pydefect 0.10.1 for the correction", "known_error": "Hydrogen's levels were 0.07 eV from measured ones on average in eight semiconductors; formation energies were 0.5 eV off for Schottky and Frenkel pairs, nearly all in halides, and a like calculation of neutral oxygen vacancies was 0.8 eV off."}, "notes": ["Charges from +1 to −1 were calculated, in a supercell of 60 atoms whose images lie 11.0 Å apart. There, at one mean-value k-point, away from Γ, VASP relaxed 13 defect structures with PBEsol, and then, with r²SCAN+rVV10, the best at each charge that the defect held. A relaxation stops, often at its first step in the second functional, once it is predicted to gain under 4 meV more in the first or 8 meV in the second, and that gain is counted. One that runs out of steps may have up to 50 meV left. The size correction (after Kumagai and Oba) uses a static permittivity of 6.4 to 18.6 by axis.", "H₂ is taken as no richer than at 1000 K and 1 bar, and all else is at 0 K.", "Only its likeliest places were calculated, so a lower one may have been missed. Only the nearest neighbours are listed, so longer bonds may be left out.", "The remaining notes are on the crystal's structure and ground state.", "A real form can lie above another if it is made at high pressure or temperature. DFT can also misrank two forms, as r²SCAN puts rutile above anatase, and hcp Co above bcc.", "r²SCAN+rVV10 puts Cu's and Ag's filled d levels too high, so such a compound's gap is typically 0.6 to 1.1 eV too narrow, and can close."], "caution": "Some of these results are doubtful; see the notes after them.", "structure": {"cell": {"a": 6.372, "c": 13.404}, "sites": [["Ag", "2c", "1/3", "2/3", 0.25], ["Ga", "2a", 0, 0, 0.25], ["P", "4f", "1/3", "2/3", 0.6665], ["Se", "12i", 0.0171, 0.32, 0.6222]], "relaxed_in": "r²SCAN+rVV10", "starting_structure": "a measured one from the Crystallography Open Database"}, "values": {"host_band_gap_eV": 1.36, "stable_charges": [1, -1], "transition_levels": [{"charges": "+1/-1", "above_valence_band_eV": 0.85, "below_conduction_band_eV": 0.51}], "formation_energy_with_fermi_level_at_valence_band_top_eV": {"+1": 0.67, "-1": 2.38}, "formation_energy_with_fermi_level_in_mid_gap_eV": 1.35, "growth_for_these_energies": {"favours_the_defect": "most", "chemical_potentials_from_elements_at_0_K_eV": {"H": -0.71}, "in_equilibrium_with": ["H₂ gas at 1000 K and 1 bar"]}}, "ground_state": {"method": "r²SCAN+rVV10", "program": "our DFT code", "energy_above_hull_meV_per_atom": 6, "magnetic_order": "none"}, "notes_on_the_results": {"notes": ["Aligned by the mean electrostatic potential, HSE06's valence-band top lies 0.36 eV below r²SCAN+rVV10's, and its conduction-band bottom 0.22 eV above r²SCAN+rVV10's, whose gap is 0.78 eV with the supercell's settings. Unless it is said below, a deep level stays put while those edges move, so its depth changes by that edge's shift.", "The level (+1/−1) takes more than one electron at once (negative U), and there the charge 0 lies 0.45 eV higher with its electron self-trapped (and its self-interaction taken out).", "At a charge of +1, it has 1 Se at 1.50 Å. At a charge of −1, it has 1 P at 1.40 Å.", "These further numbers aren't settled. The distortion that traps the electron costs 0.66 eV, so that its light would peak at 0.64 eV.", "With the Fermi level at the valence-band top, the formation energy is 1.97 eV at a charge of 0. By these runs that charge is never stable.", "The remaining notes are on the crystal's structure and ground state.", "The crystal lies 6 meV per atom above another structure of this formula, a measured one (COD 1509346) in space group Pbca."]}, "run_times": {"this_property": ["Our DFT code, r²SCAN single point, 2 runs (20 atoms): 14 s (32 k-points) and 25 s (108 k-points) on 4 vCPUs (AMD EPYC).", "Our DFT code, r²SCAN single point with band energies, 3 runs (20 atoms, 75 k-points): from 13 s (bands at 33 k-points) to 18 s (bands at 54 k-points) on 16 vCPUs (AMD EPYC), summing to 44 s.", "Our DFT code, HSE06 single point with band energies (20 atoms, 48 k-points, bands at 2 k-points): 2.4 min on 32 vCPUs (AMD EPYC).", "Our DFT code, r²SCAN single point with band energies (20 atoms, 48 k-points, bands at 4 k-points): 22 s on 4 vCPUs (AMD EPYC).", "Our DFT code, r²SCAN DFPT Γ-point phonons, permittivity and Born charges with their ground state (20 atoms, 75 k-points, 147-point k-mesh for the density and further k-points of its own for the field's response): 2.8 min on 16 vCPUs (AMD EPYC).", "pydefect, finite-size charge corrections, 20 runs: 2 to 4 s each on 4 vCPUs, summing to 49 s.", "Its runs, timed or not, include those on the perfect crystal, and any on an element, but not those behind its hull of competing phases."]}}